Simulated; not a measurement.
{"formula": "Dy6FeTe2", "space_group": "P-62m", "property": "magnetic moments under pressure", "method": {"name": "r²SCAN+rVV10, from cells of slightly less and more volume with the shape and atoms relaxed, at 0 K", "program": "our DFT code", "known_error": "In our tests of r²SCAN on three strongly magnetic metals, the net moment's fall with pressure was within 12% of the measured one in two of them, but three times too small in YFe₂, and in 29 crystals whose d ln m/d ln V was 1 or more, another meta-GGA found no magnetic order in half, and typically differed by a factor of two in the rest; none of those tests used our PAW files with 4f in the core."}, "notes": ["The values leave out spin–orbit coupling.", "The remaining notes are on the crystal's structure and ground state.", "Dy is calculated as trivalent, with its 4f electrons held in the core, so their moment and levels are left out. Its PAW file is pslibrary's, regenerated with an added f projector that was set by agreement with VASP.", "The ground state's values with spin–orbit coupling are our DFT code's without it, plus the changes that VASP finds in r²SCAN, since our DFT code can't add it with our PAW files that hold 4f electrons in the core.", "r²SCAN+rVV10 can give a metal moments that are too large, or that the real one lacks, and can choose the wrong order."], "values": {"log_moment_slope_with_log_volume": 0.85, "hydrostatic_bulk_modulus_GPa": 61.1}, "structure": {"cell": {"a": 8.253, "c": 3.996}, "sites": [["Dy", "3f", 0.4004, 0, 0], ["Dy", "3g", 0.7622, 0, 0.5], ["Fe", "1a", 0, 0, 0], ["Te", "2d", "1/3", "2/3", 0.5]], "relaxed_in": "r²SCAN+rVV10", "starting_structure": "a measured one from the Crystallography Open Database"}, "ground_state": {"method": "r²SCAN+rVV10", "program": "our DFT code", "energy_above_hull_meV_per_atom": 3, "magnetic_order_without_4f_moments": "ferromagnetic"}, "notes_on_the_results": {"notes": ["With 2% less and more volume (steps of 0.02 in ln V), and the shape and atoms relaxed, in the same magnetic order, the pressure changes by +1.27 and −1.18 GPa, which is a bulk modulus of 61.1 GPa. Each 1% of volume changes a by 0.28% and c by 0.43%.", "The integral of the spin density's size, which is 0.54 μB per atom, changes by −1.80% when squeezed and by +1.59% when stretched, so d ln m/d ln V is 0.85. The net moment changes by −0.120 and +0.112 μB per formula unit.", "The remaining notes are on the crystal's structure and ground state.", "Its lanthanide's own metal may have a lower magnetic order or stacking than we have counted, which could raise the energy above the hull slightly."]}, "run_times": {"this_property": ["Our DFT code, r²SCAN+rVV10 relaxation in a fixed cell, 5 runs (9 atoms, 468 k-points, spin-polarised): from 52 s (1 step) to 75 s (4 steps) on 16 vCPUs (AMD EPYC), summing to 4.8 min."]}}